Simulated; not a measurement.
{"formula": "PtSnTe", "space_group": "P2_13", "property": "effective masses", "method": {"name": "r²SCAN without spin–orbit coupling or phonons, as the bare bands' conductivity masses, averaged over each edge's carriers at 300 K", "program": "The DFT code and BoltzTraP2 26.3.1", "known_error": "In our tests against HSE06 with spin–orbit coupling, r²SCAN's mean masses were 8% off for the electrons of 12 semiconductors and 13% off for the holes of nine, which were mostly too light."}, "notes": ["The distance to the next band is the least at one k-point, among the states within 0.1 eV of the edge.", "Spin–orbit coupling on its heavy atoms can change the masses markedly.", "Coordinates of k are in the reciprocal axes of the conventional cell."], "caution": "The crystal's structure or ground state is in some doubt; see the notes after the results.", "values": {"electron_mass_mₑ": 0.94, "electron_density_of_states_mass_mₑ": 1.8, "effective_density_of_conduction_states_at_300_K_per_cm3": 6.1e+19, "conduction_bottom_at": "near k = (0.06, 0, 0)", "distance_to_the_next_conduction_band_eV": 0.0, "hole_mass_mₑ": 0.23, "hole_density_of_states_mass_mₑ": 1.5, "effective_density_of_valence_states_at_300_K_per_cm3": 4.4e+19, "valence_top_at": "near k = (0.32, 0.3, 0)", "distance_to_the_next_valence_band_eV": 0.44}, "structure": {"cell": {"a": 6.544}, "sites": [["Pt", "4a", 0.2533, 0.2533, 0.2533], ["Sn", "4a", 0.8761, 0.8761, 0.8761], ["Te", "4a", 0.6231, 0.6231, 0.6231]], "relaxed_in": "r²SCAN", "starting_structure": "a calculated one from the Materials Project"}, "ground_state": {"method": "r²SCAN", "program": "dft", "energy_above_hull_meV_per_atom": 14, "magnetic_order": "none"}, "notes_on_the_results": {"notes": ["The remaining notes are on the crystal's structure and ground state.", "The crystal lies 14 meV per atom above another structure of this formula, one built by analogy in space group Pbca.", "Without spin–orbit coupling, a narrow gap in r²SCAN of a compound of Sb, Te, Hg or Tl can be too wide as well as too narrow."]}, "run_times": {"this_property": ["r²SCAN single point with band energies, 2 runs (12 atoms, 5×5×5 k-mesh): 9 s (bands at 2 k-points) and 18 s (bands at 22 k-points) on 4 vCPUs (AMD EPYC).", "r²SCAN single point with band energies, 5 runs (12 atoms, 5×5×5 k-mesh): from 18 s (bands at 131 k-points) to 36 s (bands at 320 k-points) on 16 vCPUs (AMD EPYC), summing to 2.3 min.", "BoltzTraP2, band interpolation and Boltzmann transport (12 atoms, 7 bands, 632 irreducible k-points): 15 s on 4 vCPUs (AMD EPYC).", "Together these used 39 vCPU-minutes."]}}